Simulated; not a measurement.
{"formula": "MgFe4B4", "space_group": "P4_2/n", "property": "relaxed structure and formation energy", "method": {"name": "r²SCAN", "program": "dft", "known_error": "On magnetic metals in our tests, it missed measured formation enthalpies by 0.08 eV per atom and volumes by 2% on average. Its competing phases and elements may have used any of our builds. Put on one zero, their energies agreed within 0.13 meV per atom in nine of ten, but about one magnetic run in fifty ended in another state."}, "notes": ["A learned potential took the relaxation's first steps, and DFT finished it. No distortion of lower symmetry was looked for, except any that an order of spins or orbitals brings, so the crystal may be unstable against one.", "The hull is built from a list of measured and predicted phases of these elements, in the same method. Most of those were relaxed by a learned potential and then loosely by DFT, which in a few left the potential's cell as it was.", "In our tests the cohesive energies of 22 transition metals missed by 0.4 eV per atom on average, and a compound carries its elements' errors in proportion.", "The formation energy is relative to hcp Mg, ferromagnetic bcc Fe and α-rhombohedral B.", "Our list of phases has no other structure of this formula, so none was compared.", "r²SCAN puts the magnetic metals Cr, Fe and Co too low in energy beside many of their compounds, so one that has been made can seem unstable, most of all where that element is among its competing phases. In our tests, the formation energies of CoSb, Co₂P, Zr₂Co, HfCo₂, FeGe, FeSi and Cr₃Si lay about 0.1 to 0.2 eV per atom above measured ones, but those of Pt's alloys with Cr or Fe (CrPt₃, FePt, FePt₃ and Fe₃Pt) lay about as far below.", "r²SCAN can give a metal moments that are too large, or that the real one lacks, and can choose the wrong order."], "caution": "Some of these results are doubtful; see the notes after them.", "structure": {"origin_choice": 2, "cell": {"a": 6.798, "c": 3.898}, "sites": [["Mg", "2a", 0.25, 0.25, 0.25], ["Fe", "8g", 0.1193, 0.6246, 0.1293], ["B", "8g", 0.0669, 0.9278, 0.1363]], "relaxed_in": "r²SCAN", "before_relaxation": {"source": "a calculated one from the Alexandria database", "space_group": "P4_2/n", "origin_choice": 2, "cell": {"a": 6.752, "c": 3.903}, "sites": [["Mg", "2a", 0.25, 0.25, 0.25], ["Fe", "8g", 0.1197, 0.6232, 0.1283], ["B", "8g", 0.0697, 0.927, 0.1349]]}}, "values": {"formation_energy_eV_per_atom": -0.154, "energy_above_hull_meV_per_atom": 82, "cohesive_energy_eV_per_atom": 5.17, "band_gap_eV": 0.0, "states_at_fermi_level_per_eV_per_atom": 0.19, "unenhanced_sommerfeld_coefficient_mJ_per_K2_per_mol_of_atoms": 0.46, "density_g_per_cm3": 5.36, "volume_Å3_per_atom": 10.01, "magnetic_order": "antiferromagnetic", "kind_of_order_is_decided_in_this_method": true, "net_moment_μB_per_formula_unit": 0.0, "dimensions_of_bonding": 3, "is_polar": false, "nearest_neighbours_Å": {"B–B": 1.71, "Fe–B": 1.99, "Mg–B": 2.56}, "neighbours": {"Mg": "8 B (4 at 2.56 and 4 at 2.89 Å) and 8 Fe (4 at 2.74 and 4 at 3.04 Å) [4 more B at 3.44 Å]", "Fe": "5 B at 1.99 to 2.16 Å, 6 Fe (1 at 2.46, 1 at 2.55 and 4 at 2.61 Å) and 2 Mg at 2.74 and 3.04 Å", "B": "1 B at 1.71 Å, 5 Fe at 1.99 to 2.16 Å and 2 Mg at 2.56 and 2.89 Å"}, "shortest_distances_of_other_pairs_Å": {"Mg–Mg": 3.9}, "lowest_mixture_of_other_formulas": [{"formula": "FeB", "space_group": "Cmcm", "share_of_atoms": 0.889, "formation_energy_eV_per_atom": -0.265, "structure_is_from": "the Materials Project"}, {"formula": "Mg", "share_of_atoms": 0.111}], "energy_above_that_mixture_meV_per_atom": 82}, "notes_on_the_results": {"notes": ["The states at the Fermi level are averaged over about 0.1 eV. Its bands overlap so little that this average may be what gives it most of them, so they and the Sommerfeld coefficient are only rough.", "Any gap is under 0.05 eV, as the valence and conduction bands touch or nearly do. They are at most 0.03 eV apart."]}, "run_times": {"relaxation_and_ground_state": ["The learned potential PET-OMat, first guess at the structure, which DFT may not use (18 atoms): 12 s on 4 vCPUs (AMD EPYC).", "r²SCAN single point, 2 runs (18 atoms): 10 s (180 k-points, light settings) and 23 s (48 k-points, spin-polarised) on 4 vCPUs (Intel Xeon).", "r²SCAN single point, 38 runs (spin-polarised): from 5 s (18 atoms, 192 k-points, light settings) to 2.6 min (18 atoms, 180 k-points, light settings) on 16 vCPUs, summing to 22 min.", "r²SCAN relaxation, 9 runs (spin-polarised): from 17 s (36 atoms, 108 k-points, 7 steps) to 91 s (18 atoms, 216 k-points, 11 steps) on 16 vCPUs, summing to 9.0 min.", "r²SCAN single point, 2 runs (18 atoms, 180 k-points, spin-polarised, light settings): 2.5 to 9.9 min each on 16 vCPUs (Intel Xeon).", "r²SCAN single point with band energies, 3 runs (36 atoms, 256 k-points, spin-polarised): from 28 s to 64 s (both of those: bands at 30 k-points) on 16 vCPUs, summing to 2.2 min.", "Together these used 12 vCPU-hours."]}}